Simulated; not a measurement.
{"formula": "Ti2MnB2", "space_group": "Immm", "property": "relaxed structure and formation energy", "method": {"name": "r²SCAN", "program": "dft", "known_error": "On alloys and other crystals with few anions or none in our tests, it missed measured formation enthalpies by 0.05 eV per atom and volumes by 1.5% on average. Its competing phases and elements may have used any of our builds. Put on one zero, their energies agreed within 0.13 meV per atom in nine of ten, but about one magnetic run in fifty ended in another state."}, "notes": ["A learned potential took the relaxation's first steps, and DFT finished it. No distortion of lower symmetry was looked for, except any that an order of spins or orbitals brings, so the crystal may be unstable against one.", "In our tests the cohesive energies of 22 transition metals missed by 0.4 eV per atom on average, and a compound carries its elements' errors in proportion.", "The states at the Fermi level are averaged over about 0.1 eV."], "structure": {"cell": {"a": 3.024, "b": 4.769, "c": 7.204}, "sites": [["Ti", "4i", 0, 0, 0.2796], ["Mn", "2b", 0, 0.5, 0.5], ["B", "4g", 0, 0.3158, 0]], "relaxed_in": "r²SCAN", "before_relaxation": {"source": "a calculated one from the Alexandria database", "space_group": "Immm", "cell": {"a": 3.041, "b": 4.778, "c": 7.224}, "sites": [["Ti", "4i", 0, 0, 0.281], ["Mn", "2b", 0, 0.5, 0.5], ["B", "4g", 0, 0.3164, 0]]}}, "values": {"formation_energy_eV_per_atom": -0.668, "energy_above_hull_meV_per_atom": 79, "cohesive_energy_eV_per_atom": 5.66, "band_gap_eV": 0.0, "states_at_fermi_level_per_eV_per_atom": 0.41, "unenhanced_sommerfeld_coefficient_mJ_per_K2_per_mol_of_atoms": 0.97, "density_g_per_cm3": 5.51, "volume_Å3_per_atom": 10.39, "magnetic_order": "none", "dimensions_of_bonding": 3, "is_polar": false, "nearest_neighbours_Å": {"B–B": 1.76, "Mn–B": 2.13, "Ti–B": 2.36}, "neighbours": {"Ti": "6 B (4 at 2.36 and 2 at 2.51 Å), 4 Mn (2 at 2.52 and 2 at 2.86 Å) and 7 Ti (4 at 2.86, 2 at 3.02 and 1 at 3.18 Å)", "Mn": "4 B at 2.13 Å, 8 Ti (4 at 2.52 and 4 at 2.86 Å) and 2 Mn at 3.02 Å", "B": "1 B at 1.76 Å, 2 Mn at 2.13 Å and 6 Ti (4 at 2.36 and 2 at 2.51 Å)"}, "lowest_mixture_of_other_formulas": [{"formula": "Ti3B4", "space_group": "Immm", "share_of_atoms": 0.7, "formation_energy_eV_per_atom": -0.993, "structure_is_from": "the Materials Project"}, {"formula": "TiMn2", "space_group": "P6_3/mmc", "share_of_atoms": 0.3, "formation_energy_eV_per_atom": -0.134, "structure_is_from": "the Materials Project"}], "energy_above_that_mixture_meV_per_atom": 67}, "notes_on_the_results": {"notes": ["The hull is built from a list of measured and predicted phases of these elements, in the same method. Most of those were relaxed by a learned potential and then loosely by DFT, which in a few left the potential's cell as it was. Where a further search of such a phase's structure and magnetic order ended lower and lowers the hull, that result counts.", "The formation energy is relative to ω-Ti (lower in r²SCAN than its usual form), antiferromagnetic δ-Mn (lower in r²SCAN than its usual form) and α-rhombohedral B.", "The crystal lies 79 meV per atom above another structure of this formula, one built by analogy with a form of Ti₂ReB₂, in space group P4/mbm. That structure has a formation energy of −0.748 eV per atom and 10.3 Å³ per atom, and is listed with 10 atoms in its primitive cell. On its own mesh of k-points, that structure's gap is zero in r²SCAN.", "This is the lowest state found from 12 collinear starts. With the two compared states relaxed and with the full k-points, the best magnetic state is antiferromagnetic, with moments of up to 1.8 μB, and lies 19.3 meV per Mn higher."]}, "run_times": {"relaxation_and_ground_state": ["The learned potential PET-OMat, first guess at the structure, which DFT may not use (5 atoms): 11 s on 4 vCPUs (AMD EPYC).", "r²SCAN single point, 11 runs: from 6 s (5 atoms, 864 k-points, light settings) to 22 s (10 atoms, 432 k-points, spin-polarised, light settings) on 4 vCPUs, summing to 1.8 min.", "r²SCAN single point, 8 runs (spin-polarised): from 9 s (10 atoms, 512 k-points, light settings) to 22 s (20 atoms, 288 k-points, light settings) on 16 vCPUs (Intel Xeon), summing to 2.0 min.", "r²SCAN relaxation (5 atoms, 768 k-points, 6 steps): 15 s on 4 vCPUs (Intel Xeon).", "r²SCAN relaxation, 6 runs: from 8 s (5 atoms, 1,728 k-points, 4 steps) to 44 s (10 atoms, 320 k-points, spin-polarised, 16 steps) on 16 vCPUs (Intel Xeon), summing to 2.3 min.", "r²SCAN single point, 3 runs (5 atoms, spin-polarised, light settings): from 25 s (864 k-points) to 25 s (1,024 k-points) on 4 vCPUs (Intel Xeon), summing to 75 s.", "r²SCAN single point with band energies (5 atoms, 864 k-points, bands at 677 k-points): 15 s on 4 vCPUs (Intel Xeon).", "Together these used 84 vCPU-minutes."]}}